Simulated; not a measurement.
{"step": "Cu(hfac)2* → Cu(hfac)* + hfac*", "covered_by": "CH3CH(CH2)CH3*, 3 in the cell, or 1.6 a nm²", "abbreviations": {"CH3CH(CH2)CH3": "isobutyl, C4H9", "hfac": "hexafluoroacetylacetonate, C5HO2F6"}, "face": "θ-CuAl₂(001)", "about": "Part of a network of reactions for the thermal atomic layer deposition of CuAl2 on itself. The slab was cut from the crystal at rev-vdW-DF2's lattice (a = 6.044, c = 4.870 Å), and is 7.1 Å thick, with its lowest 55% of atoms held and Al outermost. In rev-vdW-DF2 it had the lowest surface energy of 29 endings of 9 low-index faces that aren't polar, each in its smallest cell, at chemical potentials midway between those of the film's equilibria with its two neighbouring solids. In rev-vdW-DF2's tests of this slab with Cl, CO and an adatom, a finer k-mesh than the energies' moved an energy of adsorption by up to 0.07 eV (5.8%), a wider cell (where the site was the same) by 0.02 eV (1.8%), and more held layers by 0.10 eV (8.0%), where the percentages are of those energies' mean size. The film is taken to be this form of the crystal, though it may grow in another, or be amorphous.", "method": "Plane-wave PAW DFT in our DFT code. rev-vdW-DF2 made the structures and vibrations, from starts that learned potentials proposed, and r²SCAN+rVV10, optB88-vdW and RPBE are single points on those structures. optB88-vdW is close kin to rev-vdW-DF2, so their agreement shows little. RPBE has no dispersion, so it binds large fragments too weakly, to the slab and to each other. A star marks what is adsorbed. Energies are electronic, with no zero-point energy unless they say so. PET-MAD ran with D3 dispersion. The slab is Al80Cu30, with its lowest 60 atoms held, in a cell of 1.83 nm² by 25 Å, with a dipole correction. Its k-mesh is 2×2 shifted for structures and 3×3 for energies, which are extrapolated from a Gaussian smearing of 0.2 eV. Each energy had a search for lower electronic states. rev-vdW-DF2's also tested for a magnet, and the other methods have spin only where it found one. In a bond or a structure the slab's atoms are marked (s) and the layer's (l), and z is from the slab's highest atom under the layer alone. Atoms count as bonded within 1.22 times the sum of their covalent radii plus 0.1 Å, and hollows of different stacking aren't told apart. Wavenumbers are with the slab held still, so by the reduced mass the stretch of a bond to one of its atoms is too low, by up to about half where that atom is much the lighter. The layer is held still too, so the stretch of a heavy atom's bond to one of its light atoms can be several times too low. The layer's copies are spectators, and whatever the equation names is added to them. Every structure has that same count, which stay whole on the slab but are arranged anew, and its energy is taken against the layer alone, as its own search arranged it, which needn't be the lowest way. What is added can squeeze the spectators into the rest of a small cell, which can cost more than on a wide face at this coverage. Only a metal atom that is added, bare or in a complex, may bond to spectators, and not if one of its ligands is their like. Any other bond to one counts as another species, and so as another step. Whether such a layer would form, or last at a process's temperature, isn't tested here. Each reactant and product is at its lowest found, in a cell of its own with the whole layer. But Cu(hfac)2* was sought by landing the free molecule, so a lower form may lie behind a barrier. A path may pass through such a form, and the values still count from the given one.", "the_layer_alone_in_rev-vdW-DF2": {"copies_by_their_bonds": {"C to 1 Al": 3}}, "search": "The learned potential PET-MAD began 32 scans, tried tops in 96 further arrangements of the spectators, and refined the lowest. DFT tried 3 of its lowest paths, and a lower one may exist. Moves between sites, of the spectators too, are taken to be faster than the step.", "known_errors": ["Against 15 barriers of small molecules on Ru, Rh, Ir and NiAl, derived from measurements (three are those of functionals that match molecular beams, one of them RPBE), the mean absolute error was 0.41 eV (46% of the mean size) in rev-vdW-DF2, 0.50 (55%) in r²SCAN+rVV10, 0.35 (39%) in optB88-vdW and 0.16 (18%) in RPBE. On average rev-vdW-DF2 put the 7 from the gas 0.56 eV (77%) too low, the 5 splittings on the surface 0.29 eV (31%) too low and the 3 recombinations 0.28 eV (22%) too high. In rev-vdW-DF2, 29 differences between them of over 0.2 eV (0.87 on average) were 58% off, and 86% had the right sign. So rev-vdW-DF2 missed our pass mark (0.2 eV and 25%, with differences under 50% off and 85% right in sign). RPBE met it. Trends between faces are barely tested. No measured case had a halogen, a precursor or a large ligand, or was on Mo or a silicide.", "In all 26 whole reactions that were checked against tabulated enthalpies (of metal halides, carbonyls and RuO₄), all four methods put the way from the gaseous precursor to the film too far uphill, by a mean 1.6 to 1.9 eV a molecule (47% to 57% of the mean size). Their spread doesn't show this error, and how it's shared among the steps is unknown.", "That check is of clean faces. Among spectators only two values were checked, water's binding among O on Ru and CO's barrier to burning among O on Rh (with 0.44 of a layer, against the measured 0.5), and the mean absolute error was 0.18 eV (20% of the mean size) in rev-vdW-DF2, 0.33 (37%) in r²SCAN+rVV10, 0.18 (21%) in optB88-vdW and 0.27 (30%) in RPBE. These are too few for a pass.", "A lower arrangement may exist. A fragment that is no step's reactant has seldom had such a start.", "Of 161 random states and tops on covered faces, a search twice as long from another seed found one lower by over 0.1 eV for 29 (18%), by 1.12 eV at most, and only a higher one for 25. It found one for 1 of the 2 that had none.", "In 14 random cases with no spin in the narrower cells, VASP's r²SCAN+rVV10 gave the saddles' heights over their two ends within 0.008 eV of this program's on average (1.0% of their mean size), and 0.04 eV at worst."], "outcome": "The top is a saddle that was converged on DFT's forces, with a negative curvature along its mode. DFT relaxations from its two sides gave the structures before and after it. Those could stop at 0.05 eV/Å, so either may be a shelf and no true minimum. The Cu–O distance is already 2.33 Å in the minimum before this saddle, which is past what counts as a bond. DFT also followed that first stretch, and its top lies 0.01 eV lower in rev-vdW-DF2, though that is no converged saddle.", "top_above_the_reactants_eV": {"covered": {"rev-vdW-DF2": 0.0, "r²SCAN+rVV10": 0.07, "optB88-vdW": -0.01, "RPBE": -0.02, "range": "0.09 eV, of values near zero (0.08 eV without RPBE)"}, "clean": {"r²SCAN+rVV10": 0.54, "optB88-vdW": 0.29, "RPBE": 0.29}}, "top_above_the_free_molecule_eV": {"covered": {"rev-vdW-DF2": -6.05, "r²SCAN+rVV10": -6.62, "optB88-vdW": -6.69, "RPBE": -2.16, "range": "4.53 eV, 84% of their mean size (0.64 eV without RPBE)", "signs": "agree"}, "clean": {"r²SCAN+rVV10": -5.96, "optB88-vdW": -6.31, "RPBE": -2.99}}, "rise_of_the_top_from_the_clean_face_eV": {"r²SCAN+rVV10": -0.65, "optB88-vdW": -0.39, "RPBE": 0.83, "signs": "differ, but only by RPBE's"}, "entrance": "PET-MAD pressed the molecule through the layer onto the slab and lifted it off in several ways, and DFT relaxed only the highest point of the lowest one or two, with the height of its centre held and springs that keep its bonds from stretching far, which can raise it. A point whose layer then moved by over 0.8 Å is passed over, so the easiest way in may be lower. It lay 5.9 Å from the slab, and at -0.44 eV against the free molecule in rev-vdW-DF2. So no clear barrier over the gas was seen, but the potential may hide one further in. The layer moved by up to 0.4 Å in that relaxation, so a point further in may lie higher.", "rates": {"about": "By transition-state theory, at kT/h over the highest in free energy of the top and the two sides, with no tunnelling, diffusion or count of equivalent paths. Where two fragments meet, a constant is per site, and is to be multiplied by both coverages. The adsorbate's atoms vibrate harmonically on a rigid slab, with imaginary modes and those under 50 cm⁻¹ raised to that, which understates the entropy of what is loosely bound. They leave out the layer's own vibrations and the entropy of its arrangements. The products apart have no energy here, so no rise to them is counted.", "°C": [200, 300, 400], "forward": {"rev-vdW-DF2_zero_point_change_to_the_top_eV": -0.01, "rev-vdW-DF2_prefactor_over_the_top_at_300_°C_per_s": "2.1e+12", "log10_rate_constant_per_s": {"rev-vdW-DF2": [12.4, 12.4, 12.4], "r²SCAN+rVV10": [11.7, 11.8, 11.9], "optB88-vdW": [12.4, 12.4, 12.4], "RPBE": [12.6, 12.6, 12.5], "range": [0.9, 0.8, 0.6], "range_without_RPBE": [0.7, 0.6, 0.5]}}, "from_the_gas": {"about": "Of an ideal gas that is trapped at every collision, and then either leaves or takes this step, on 15 sites a nm². It assumes a free way to where the path begins, which may be a ready hole in the layer, so the real chance may be orders of magnitude lower.", "collisions_per_site_and_s_at_10_Pa": [3700.0, 3400.0, 3100.0], "log10_chance_per_collision_if_the_way_in_is_free": {"rev-vdW-DF2": [0.0, 0.0, 0.0], "r²SCAN+rVV10": [0.0, 0.0, 0.0], "optB88-vdW": [0.0, 0.0, 0.0], "RPBE": [0.0, 0.0, 0.0], "range": [0.0, 0.0, 0.0], "range_without_RPBE": [0.0, 0.0, 0.0]}}}, "in_rev-vdW-DF2": {"apart": {"Cu(hfac)2*": "Cu to 3 Al and 1 Cu; O to 1 Al (×3); C to 1 Al (×2); F to 1 Al; O to 2 Al"}, "along_the_path": {"before": {"eV_against_the_top_on_the_structures_mesh": -0.01, "parting_Cu1–O16_Å": 2.33, "bonded": "Cu to 4 Al and 1 Cu; O to 1 Al (×3); C to 1 Al (×2); F to 1 Al; O to 2 Al"}, "top": {"eV_against_the_top_on_the_structures_mesh": 0.0, "parting_Cu1–O16_Å": 2.74, "bonded": "Cu to 4 Al and 1 Cu; O to 1 Al (×3); C to 1 Al (×2); F to 1 Al; O to 2 Al"}, "after": {"eV_against_the_top_on_the_structures_mesh": -0.08, "parting_Cu1–O16_Å": 3.2, "bonded": "Cu to 4 Al and 1 Cu; O to 1 Al (×2); C to 1 Al (×2); F to 1 Al; O to 2 Al (×2)"}}, "at_the_top": {"bonds_to_the_slab_Å": {"Cu1–Cu(s)": [2.34], "Cu1–Al(s)": [2.53, 2.58, 2.58, 2.92], "O2–Al(s)": [1.85], "C6–Al(s)": [2.09], "O7–Al(s)": [1.76], "F10–Al(s)": [2.34], "O16–Al(s)": [1.84], "C20–Al(s)": [2.1], "O21–Al(s)": [1.88, 1.91]}, "own_bonds_Å": {"Cu1–O2": 2.03, "O2–C3": 1.36, "C3–C4": 1.34, "C4–C6": 1.49, "C6–O7": 1.42, "C6–C8": 1.52, "C8–F9": 1.35, "C8–F10": 1.4, "C8–F11": 1.35, "C3–C12": 1.51, "C12–F13": 1.35, "C12–F14": 1.36, "C12–F15": 1.36, "O16–C17": 1.34, "C17–C18": 1.34, "C18–C20": 1.48, "C20–O21": 1.49, "C20–C22": 1.51, "C22–F23": 1.37, "C22–F24": 1.36, "C22–F25": 1.36, "C17–C26": 1.5, "C26–F27": 1.38, "C26–F28": 1.36, "C26–F29": 1.35}, "bader_charge_e": -5.32, "bader_charges_e": {"Cu1": -0.17, "O2": -1.33, "C3": 0.55, "C4": -0.01, "C6": 0.02, "O7": -1.33, "C8": 1.65, "F9": -0.64, "F10": -0.69, "F11": -0.62, "C12": 1.72, "F13": -0.63, "F14": -0.64, "F15": -0.62, "O16": -1.33, "C17": 0.59, "C18": -0.04, "C20": -0.09, "O21": -1.4, "C22": 1.69, "F23": -0.68, "F24": -0.62, "F25": -0.64, "C26": 1.71, "F27": -0.64, "F28": -0.62, "F29": -0.63}, "work_function_eV": {"the_layer_alone": 4.07, "with_it": 4.57}, "wavenumbers_cm-1": "28 39 47 50 52 52 62 63 66 72 73 82 98 107 112 127 148 149 162 163 179 188 210 240 242 251 259 296 302 310 311 330 341 359 365 374 432 462 476 482 488 491 499 507 527 548 574 577 601 611 626 655 663 682 683 719 732 757 786 807 837 842 886 925 936 991 1001 1027 1031 1042 1062 1078 1087 1102 1109 1123 1124 1172 1191 1254 1267 1324 1328 1649 1652 3096 3097", "to_the_nearest_spectators_Å": ["F23–H(l) 2.13", "F25–H(l) 2.29", "F27–H(l) 2.50"], "structure_Å": "Cu1 0.00 0.00 0.82; O2 1.67 -0.92 1.51; C3 2.57 -0.63 2.49; C4 3.44 0.40 2.51; H5 4.14 0.43 3.34; C6 3.47 1.54 1.56; O7 2.19 1.90 1.06; C8 4.01 2.72 2.36; F9 5.30 2.54 2.73; F10 3.98 3.92 1.64; F11 3.30 2.99 3.48; C12 2.48 -1.60 3.64; F13 3.45 -1.42 4.57; F14 2.57 -2.89 3.21; F15 1.29 -1.49 4.27; O16 -2.62 0.47 1.48; C17 -3.45 1.16 2.28; C18 -3.64 2.49 2.26; H19 -4.37 2.93 2.94; C20 -2.91 3.46 1.42; O21 -1.69 2.94 0.73; C22 -2.40 4.53 2.36; F23 -1.49 5.33 1.72; F24 -1.76 4.07 3.46; F25 -3.41 5.32 2.80; C26 -4.25 0.25 3.18; F27 -4.94 -0.67 2.44; F28 -3.45 -0.47 4.01; F29 -5.15 0.91 3.94; Cu(s) -0.04 0.36 -1.49; Al(s) -2.00 1.27 -0.07; Al(s) 1.48 2.11 -0.54; Al(s) -1.46 -1.62 -0.55; Al(s) 1.92 -1.31 -0.28; Al(s) 4.57 1.08 -0.16; Al(s) 3.69 4.48 -0.61; Al(s) -4.10 3.96 -0.24; Al(s) -0.99 4.13 -0.59; H(l) 0.41 6.26 2.01; H(l) -2.56 7.40 2.35; H(l) -5.37 -3.09 2.90"}}, "doubts": ["Some of these results are doubtful; see the notes after them."], "notes_on_the_results": {"doubts": ["Cu(hfac)2*, with the layer, moves an atom of the slab by about 0.99 Å, so it doesn't simply lie on the face as that was cut.", "In rev-vdW-DF2 1 of 4 starts of Cu(hfac)2* didn't stay as they were. The lowest of those became Cu(hfac)* + hfac*, 0.06 eV below the given state, which may be short-lived.", "On PET-MAD 20 of 112 starts of Cu(hfac)2* broke up, so it may split where it reaches the slab, as most of those starts put it in a ready hole in the layer. Its state is only the lowest that stayed whole.", "On PET-MAD 41 of 112 starts of Cu(hfac)2* on the clean face broke up, so it may split as it lands. Its state is only the lowest that stayed whole.", "On a rigid slab the saddle has no imaginary mode, so its lowest one is left out of the rates.", "The top, with the layer, moves an atom of the slab by about 0.97 Å, so it doesn't simply lie on the face as that was cut."]}, "run_times": ["a search for a fragment's layers with the learned potential PET-MAD (266 atoms): 10,090 s on 16 vCPUs (AMD EPYC).", "anneals by molecular dynamics, and relaxations with a learned potential, and not DFT (149 atoms): 92 s on one shared H100.", "relaxations with a learned potential, and not DFT (149 atoms): 2 s on one shared H100.", "rev-vdW-DF2 relaxation of a slab in our DFT code, 5 runs (149 atoms): 176 to 1,263 s each on 16 vCPUs (AMD EPYC, Intel Xeon).", "rev-vdW-DF2 single point on a slab in our DFT code, with a search for lower electronic states, 4 runs (149 to 178 atoms): 40 to 726 s each on 16 vCPUs (AMD EPYC, Intel Xeon).", "a search for a fragment's poses with the learned potential PET-MAD (139 atoms): 3,090 s on 16 vCPUs (AMD EPYC).", "a search for a step's saddles with the learned potential PET-MAD, 2 runs (139 to 178 atoms): 2,222 to 4,447 s each on 16 vCPUs (AMD EPYC).", "a search for a fragment's poses among spectators with the learned potential PET-MAD (178 atoms): 4,830 s on 16 vCPUs (AMD EPYC).", "rev-vdW-DF2 search for a saddle and its ends in our DFT code, with the learned potential PET-MAD choosing the steps, 2 runs (178 atoms): 1,516 to 3,963 s each on 16 vCPUs (Intel Xeon).", "r²SCAN+rVV10 single point on a slab in our DFT code, with a search for lower electronic states, 2 runs (149 to 178 atoms): 261 to 265 s each on 16 vCPUs (AMD EPYC).", "optB88-vdW single point on a slab in our DFT code, with a search for lower electronic states, 2 runs (149 to 178 atoms): 226 to 354 s each on 16 vCPUs (Intel Xeon).", "RPBE single point on a slab in our DFT code, with a search for lower electronic states, 2 runs (149 to 178 atoms): 55 to 109 s each on 16 vCPUs (AMD EPYC, Intel Xeon).", "rev-vdW-DF2 force constants of an adsorbate by finite differences in our DFT code, 5 runs (178 atoms): 773 to 3,848 s each on 16 vCPUs (AMD EPYC, Intel Xeon)."]}